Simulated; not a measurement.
{"material": "amorphous B₆₄Zn₃₆ oxide", "family": "silicate glasses and oxynitrides", "design": {"base": "B", "second": "Zn", "second_percent": 36, "third": null, "third_percent": 0, "fourth": null, "fourth_percent": 0, "nitrogen": 0}, "nominal_atomic_percent": {"B": 27.59, "O": 56.9, "Zn": 15.52}, "method": "One cell of this glass, which learned potentials quenched from the melt and DFT then relaxed. One cell's values scatter about the glass's. Springs kept the hot anions from pairing. So fast a quench leaves more disorder than a real glass has, and the composition may really crystallise or unmix. VASP then calculated the cells in r²SCAN+rVV10 at one k-point, without spin. A cell counts as relaxed if no force is over 0.15 eV/Å. A learned potential proposes how the ions follow a strain or a field, and directions in which it slides are pinned. That can leave one cell's modulus a fifth too high. The moduli are Voigt's averages, an upper bound. Neighbours are counted within 1.32 times the cation's usual distance to its three nearest anions, and their means are over the cations. The mean bond length averages each kind of bond's median. The formation energy is from the elements' crystals and molecules, whose runs had their own cutoff and k-meshes, with no correction. The electrons' responses are plain r²SCAN's. The spectrum is of independent electrons on a finer mesh, with the empty bands raised by HSE06's shift. Tauc's line is fitted where α is 30,000 to 200,000 per cm, and no gap is given where it ends well below the cells' lowest transitions. The index is at 633 nm, from ε∞ in a finite field, with that spectrum's dispersion.", "check_against_measurements": {"summary": "Against measurements on dense films and bulk glasses of oxides and oxynitrides, this method's mean error, and its root-mean-square error in a change, were: density 1% low and 5% (45 cases); Young's modulus 18% low and 21% (29 cases); index 1% high and 3% (34 cases); dielectric constant κ 3% low and 37% (76 cases); Tauc gap 13% low and 23% (31 cases, and 1 with no value). Over amorphous materials of all sorts, they were 1% high and 2% for 50 bond lengths, and 1% high and 13% for 53 coordination numbers. No formation energy or thermal conductivity was compared.", "properties": {"density": {"bar": "met", "least_change_taken_as_resolved": "12%"}, "Young's modulus": {"bar": "missed, with an error in a change of 21% (23% among films), against a bar of 11% and 64% for predicting no change", "least_change_taken_as_resolved": "26%"}, "refractive index": {"bar": "missed, with an error in a change of 4.1% among films, against a bar of 3.5% and 19% for predicting no change", "least_change_taken_as_resolved": "7%"}, "dielectric constant κ": {"bar": "missed, with an error in a change of 37% (45% among films), against a bar of 15% and 90% for predicting no change", "least_change_taken_as_resolved": "57%"}, "Tauc gap": {"bar": "missed, with an error in a change of 23%, against a bar of 9% and 39% for predicting no change", "least_change_taken_as_resolved": "26%"}, "mean bond length": {"bar": "missed, with an error in a change of 2.7% among films, against a bar of 2% and 22% for predicting no change", "least_change_taken_as_resolved": "4%"}, "mean coordination number": {"bar": "missed, with an error in a change of 13% (15% among films), against a bar of 10% and 69% for predicting no change", "least_change_taken_as_resolved": "17%"}}}, "atoms_in_the_cell": {"B": 28, "O": 58, "Zn": 16}, "density_g_per_cm3": 3.19, "youngs_modulus_gpa": 42.937, "mean_coordination": 3.523, "mean_bond_length_angstrom": 1.644, "formation_energy_ev_per_atom": -2.199, "static_dielectric_constant": 6.164, "refractive_index": 1.626, "bulk_modulus_gpa": 33.788, "shear_modulus_gpa": 16.665, "electronic_dielectric_constant": 2.602, "hse06_gap_between_levels_at_gamma_ev": 5.181, "failures": [], "structure_from_the_learned_potential": {"cubic_cell_side_angstrom": 10.743, "positions_angstrom": {"B": [[2.562, 10.661, 1.434], [8.914, 3.893, 2.688], [5.583, 3.026, 10.464], [5.707, 5.953, 6.49], [2.552, 10.286, 5.672], [5.378, 9.326, 8.72], [4.334, 0.944, 2.596], [0.277, 10.178, 6.404], [0.364, 1.078, 2.255], [3.666, 3.958, 9.156], [8.858, 10.582, 5.196], [8.707, 2.996, 8.709], [2.2, 4.983, 0.806], [0.138, 6.395, 4.139], [7.19, 4.622, 9.709], [4.067, 1.418, 5.171], [1.094, 6.746, 1.895], [7.92, 9.211, 0.196], [1.195, 7.88, 8.528], [4.648, 10.194, 6.35], [0.965, 4.387, 5.326], [10.208, 3.712, 7.149], [1.489, 10.425, 8.502], [9.708, 1.874, 4.096], [6.982, 7.926, 7.483], [6.503, 3.437, 3.069], [6.468, 7.485, 1.408], [9.944, 8.725, 9.74]], "O": [[1.828, 6.741, 8.249], [2.773, 0.879, 5.558], [5.451, 0.193, 2.533], [5.039, 10.284, 7.62], [8.76, 8.347, 10.277], [0.37, 3.445, 6.15], [10.557, 7.792, 8.914], [1.266, 0.04, 1.948], [1.148, 6.337, 3.193], [7.295, 6.744, 2.12], [6.042, 2.096, 0.492], [6.744, 8.876, 8.415], [2.071, 6.379, 1.012], [8.939, 1.202, 5.007], [5.204, 10.231, 9.932], [10.32, 4.834, 7.949], [6.112, 4.34, 10.552], [7.852, 9.854, 4.665], [8.081, 10.554, 0.268], [8.29, 7.582, 7.123], [0.249, 5.561, 5.208], [5.148, 7.152, 1.196], [3.46, 0.929, 1.498], [1.837, 9.069, 8.545], [5.119, 0.37, 5.405], [6.671, 2.449, 4.013], [2.198, 4.141, 4.804], [3.133, 4.304, 1.515], [3.824, 5.185, 9.669], [3.577, 9.414, 5.94], [7.475, 3.573, 8.813], [10.585, 9.869, 10.126], [2.778, 9.419, 0.937], [4.395, 5.587, 6.722], [6.676, 5.122, 6.067], [9.73, 4.722, 1.953], [5.333, 4.121, 2.9], [0.051, 7.524, 1.438], [9.237, 2.793, 7.442], [4.486, 2.845, 9.57], [1.278, 9.772, 5.593], [7.849, 5.761, 9.716], [3.931, 1.7, 3.667], [4.492, 8.233, 8.996], [0.019, 1.151, 3.565], [9.766, 7.163, 3.981], [9.453, 3.146, 3.72], [9.741, 9.865, 5.955], [2.683, 3.669, 8.237], [9.417, 2.609, 9.814], [2.16, 0.616, 9.151], [10.535, 1.761, 1.261], [7.602, 3.871, 2.356], [5.949, 7.298, 6.815], [1.277, 4.402, 10.704], [4.456, 2.598, 5.855], [0.438, 0.002, 7.616], [6.829, 8.73, 0.861]], "Zn": [[6.192, 0.241, 0.681], [9.12, 6.657, 2.04], [10.381, 3.589, 0.495], [9.051, 6.271, 8.339], [3.309, 3.987, 6.442], [4.947, 5.236, 1.262], [1.319, 4.961, 8.824], [3.824, 6.651, 8.263], [0.884, 9.079, 0.805], [4.27, 8.5, 0.113], [9.632, 0.822, 10.494], [8.722, 7.998, 5.318], [6.153, 3.425, 5.603], [3.43, 3.668, 3.336], [6.585, 0.471, 4.081], [3.993, 0.863, 9.309]]}}, "structure_relaxed_by_dft": {"cubic_cell_side_angstrom": 10.582, "positions_angstrom": {"B": [[2.531, 0.093, 1.314], [8.72, 3.903, 2.661], [5.665, 2.962, 10.28], [5.602, 6.13, 6.153], [2.552, 10.279, 5.613], [5.312, 9.106, 8.719], [4.339, 0.879, 2.632], [0.275, 10.174, 6.316], [0.237, 1.329, 1.967], [3.64, 3.829, 9.13], [8.717, 10.115, 5.03], [8.351, 2.904, 8.224], [1.789, 4.872, 0.774], [0.103, 6.228, 4.19], [7.25, 4.486, 9.563], [4.209, 1.435, 5.238], [0.983, 6.752, 1.976], [7.798, 8.829, 0.221], [1.237, 7.687, 8.305], [4.605, 9.973, 6.286], [0.995, 4.14, 5.215], [9.964, 3.454, 6.812], [1.485, 10.255, 8.463], [9.499, 1.815, 3.881], [6.901, 7.839, 7.343], [6.31, 3.388, 2.808], [6.273, 7.319, 1.755], [9.8, 8.485, 9.519]], "O": [[1.858, 6.54, 7.987], [2.928, 1.005, 5.789], [5.447, 0.111, 2.538], [4.811, 10.007, 7.621], [8.651, 8.022, 10.076], [0.365, 3.116, 5.916], [10.451, 7.562, 8.704], [1.19, 0.407, 1.505], [1.136, 6.329, 3.261], [7.123, 6.916, 2.722], [6.324, 2.04, 0.323], [6.682, 8.724, 8.343], [1.805, 6.286, 0.974], [8.701, 0.86, 4.49], [5.15, 10.016, 9.901], [10.11, 4.517, 7.68], [6.125, 4.307, 10.33], [7.691, 9.336, 4.629], [7.997, 10.155, 0.411], [8.087, 7.233, 7.031], [0.273, 5.303, 5.183], [4.953, 6.963, 1.556], [3.513, 1.018, 1.503], [1.852, 8.887, 8.353], [5.228, 0.341, 5.462], [6.51, 2.443, 3.789], [2.264, 3.983, 4.753], [2.652, 4.119, 1.488], [3.746, 5.043, 9.722], [3.522, 9.304, 5.724], [7.26, 3.748, 8.352], [10.376, 9.672, 9.85], [2.715, 9.344, 1.074], [4.494, 5.532, 6.679], [6.534, 5.485, 5.386], [9.602, 4.715, 2.002], [5.074, 3.888, 2.505], [10.544, 7.611, 1.613], [8.829, 2.674, 6.933], [4.474, 2.737, 9.524], [1.252, 9.904, 5.406], [8.318, 5.24, 9.888], [3.91, 1.572, 3.734], [4.532, 7.947, 9.084], [0.109, 1.388, 3.328], [9.517, 6.887, 4.076], [9.08, 3.095, 3.727], [9.58, 9.805, 6.012], [2.742, 3.597, 8.125], [8.977, 2.428, 9.326], [2.144, 0.507, 9.27], [9.978, 1.901, 1.097], [7.42, 3.987, 2.24], [5.818, 7.486, 6.485], [0.91, 4.392, 10.413], [4.697, 2.639, 5.821], [0.543, 0.12, 7.54], [6.706, 8.251, 0.802]], "Zn": [[6.193, 0.217, 0.731], [8.915, 6.587, 2.157], [9.684, 3.772, 0.181], [9.02, 6.079, 8.223], [3.399, 3.909, 6.34], [4.498, 5.137, 1.066], [1.23, 4.775, 8.554], [3.805, 6.486, 8.231], [0.801, 9.085, 0.815], [4.214, 8.356, 0.348], [9.323, 0.765, 10.189], [7.786, 7.238, 4.879], [6.267, 3.603, 5.316], [3.243, 3.434, 3.174], [6.627, 0.422, 4.057], [3.977, 0.787, 9.124]]}}, "run_times": ["melt and quench on the learned potential PET-MAD-S 1.6 (with VASP's single points, to correct its pressure), 4 runs (102 atoms): 2,417 to 5,220 s each on 16 vCPUs (AMD EPYC, Intel Xeon).", "r²SCAN+rVV10 relaxation in VASP, 6 runs (100 to 102 atoms): 446 to 4,279 s each on 16 vCPUs (AMD EPYC).", "r²SCAN response to a field in VASP, 4 runs (100 to 102 atoms): 914 to 3,742 s each on 16 vCPUs (AMD EPYC, Intel Xeon).", "r²SCAN+rVV10 force constants in VASP, 4 runs (100 to 102 atoms): 851 to 1,162 s each on 16 vCPUs (AMD EPYC, Intel Xeon).", "r²SCAN+rVV10 elastic constants in VASP, 5 runs (100 to 102 atoms): 1,306 to 2,323 s each on 16 vCPUs (AMD EPYC, Intel Xeon).", "HSE06 levels in VASP, 4 runs (100 to 102 atoms): 160 to 219 s each on 16 vCPUs (AMD EPYC).", "r²SCAN optical spectrum in VASP, 4 runs (100 to 102 atoms): 595 to 1,850 s each on 16 vCPUs (AMD EPYC).", "melt and quench on the learned potential PET-MAD-S 1.6 (with VASP's single points, to correct its pressure), 2 runs (100 atoms): 7,097 to 7,144 s each on 4 vCPUs (AMD EPYC).", "r²SCAN+rVV10 elastic constants in VASP, with no result: 1,970 s on 16 vCPUs (AMD EPYC)."]}